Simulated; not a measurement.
{"formula": "TlCdO(AsO4)", "space_group": "C2/c", "property": "band gap", "method": {"name": "HSE06, without phonons or spin–orbit coupling, but for the values that name the coupling", "program": "dft", "known_error": "In our tests on 31 oxides and halides of Zn, Cd, Ga, In, Ge, Sn or Sb, HSE06's gap was nearly always narrower than the measured one, by 0.55 eV on average."}, "notes": ["The change that spin–orbit coupling makes to the gap is from HSE06 made self-consistent with it.", "Coordinates of k are in the reciprocal axes of the conventional cell."], "structure": {"cell": {"a": 7.224, "b": 9.203, "c": 7.273, "beta": 112.38}, "sites": [["Tl", "4a", 0, 0, 0], ["Cd", "4e", 0, 0.3343, 0.25], ["As", "4e", 0, 0.6632, 0.25], ["O", "4e", 0, 0.1041, 0.25], ["O", "8f", 0.1175, 0.2324, 0.636], ["O", "8f", 0.156, 0.4551, 0.9185]], "relaxed_in": "r²SCAN", "starting_structure": "a calculated one from the Alexandria database"}, "values": {"band_gap_eV": 2.26, "gap_type": "indirect", "valence_top_at": "zone-boundary point k = (0, 1, 0)", "conduction_bottom_at": "Γ", "least_direct_gap_eV": 2.57, "least_direct_gap_at": "Γ", "band_gap_with_spin_orbit_eV": 2.24, "least_direct_gap_with_spin_orbit_eV": 2.56}, "ground_state": {"method": "r²SCAN", "program": "dft", "energy_above_hull_meV_per_atom": 32, "band_gap_eV": 1.27, "band_gap_with_spin_orbit_eV": 1.25, "magnetic_order": "none"}, "run_times": {"this_property": ["HSE06 single point with band energies, 2 runs (16 atoms): 6 s (18 k-points, bands at 1 k-point) and 50 s (84 k-points, bands at 4 k-points) on 16 vCPUs.", "HSE06+SOC single point with band energies (16 atoms, 18 k-points, bands at 1 k-point): 1.7 min on 16 vCPUs (Intel Xeon).", "Together these used 42 vCPU-minutes."]}}